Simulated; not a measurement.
{"series": "Core levels after adsorption of CH2 on hydroxylated amorphous oxides", "what_changes": "the oxide", "about": "These values are gathered from the members' own records, and the series may have further members that aren't given here. A pair of members is compared in the methods that have both. The methods disagree on it if two put it in opposite orders, each by more than any stated margin, and it's otherwise too close to tell if one is within that margin. Signs are counted likewise. A percentage is null where the mean size is within the margin. Agreement between methods doesn't show that they're right.", "quantities": [{"quantity": "C 1s binding energy from the clean face's vacuum level, in eV", "methods_and_checks": ["Plane-wave PAW DFT in VASP 6.6.1, as the difference of total energies with and without a core hole, corrected on a surface for the hole's periodic images. Each functional takes the same structure, which r²SCAN+rVV10 in our DFT code relaxed, mostly from a learned potential's proposal. Each element's binding energies are tied to one measured line, so the functionals' agreement on their size shows little, and it's their changes between members that test them. The runs have a frozen core, and on our test molecules r²SCAN's 2p shifts of Al, Si, P and S were on average 6 to 7% larger than all-electron PySCF's, by up to 0.6 eV, and some metals' were off by as large a share or more. A small shift whose initial- and final-state parts nearly cancel can be off by a larger one. A member with unlike atoms of an element gives the sort that its note names. Unless the quantity names an element, that atom can be of another element from one member to the next, as the one that binds comes first. Outside metals each face has its own zero, its vacuum level, so a change of binding energy between faces includes that of their potentials, and spectra wouldn't show it as it stands. Members can differ in their site and coverage, and their own records have the known errors."], "members": [{"member": "amorphous Al₂O₃ with 7.2 OH per nm²", "note": "1s of C in CH2, bonded to 2 H, and to O and Al of the surface", "r²SCAN": 290.37, "HSE06": 290.46, "PBEsol": 290.38}, {"member": "amorphous HfO₂ with 6.7 OH per nm²", "note": "1s of C in CH2, bonded to 2 H, and to O and 2 Hf of the surface; its sort is unchecked against measurements", "r²SCAN": 288.9, "HSE06": 288.98, "PBEsol": 289.01}], "agreement": {"margin": 0.1, "all methods": {"on_each_member's_sign": {"agree": 2, "disagree": 0}, "on_each_pair's_order": {"agree": 1, "disagree": 0}}, "HSE06 against r²SCAN": {"on_each_member's_sign": {"agree": 2, "disagree": 0}, "on_each_pair's_order": {"agree": 1, "disagree": 0}, "mean_difference": 0.085, "mean_absolute_difference_as_percent_of_the_mean_size": 0.0, "mean_absolute_difference_in_changes_between_members_as_percent_of_their_mean_size": 0.7}, "PBEsol against r²SCAN": {"on_each_member's_sign": {"agree": 2, "disagree": 0}, "on_each_pair's_order": {"agree": 1, "disagree": 0}, "mean_difference": 0.06, "mean_absolute_difference_as_percent_of_the_mean_size": 0.0, "mean_absolute_difference_in_changes_between_members_as_percent_of_their_mean_size": 6.8}}}, {"quantity": "shift from the substrate's own line, of a surface atom that the species has changed, in eV", "methods_and_checks": ["Plane-wave PAW DFT in VASP 6.6.1, as the difference of total energies with and without a core hole, corrected on a surface for the hole's periodic images. Each functional takes the same structure, which r²SCAN+rVV10 in our DFT code relaxed, mostly from a learned potential's proposal. Each element's binding energies are tied to one measured line, so the functionals' agreement on their size shows little, and it's their changes between members that test them. The runs have a frozen core, and on our test molecules r²SCAN's 2p shifts of Al, Si, P and S were on average 6 to 7% larger than all-electron PySCF's, by up to 0.6 eV, and some metals' were off by as large a share or more. A small shift whose initial- and final-state parts nearly cancel can be off by a larger one. A member with unlike atoms of an element gives the sort that its note names. Unless the quantity names an element, that atom can be of another element from one member to the next, as the one that binds comes first. Outside metals each face has its own zero, its vacuum level, so a change of binding energy between faces includes that of their potentials, and spectra wouldn't show it as it stands. Members can differ in their site and coverage, and their own records have the known errors."], "members": [{"member": "amorphous Al₂O₃ with 7.2 OH per nm²", "note": "2p3/2 of surface Al bonded to 4 O, and to C of the species", "r²SCAN": 0.19, "HSE06": 0.21, "PBEsol": 0.21}, {"member": "amorphous HfO₂ with 6.7 OH per nm²", "note": "4f7/2 of surface Hf bonded to 6 O, and to C of the species; its sort is unchecked against measurements", "r²SCAN": 0.18, "HSE06": 0.22, "PBEsol": 0.15}], "agreement": {"margin": 0.1, "all methods": {"on_each_member's_sign": {"agree": 2, "disagree": 0}, "on_each_pair's_order": {"agree": 0, "disagree": 0, "too_close_to_tell": 1}}, "HSE06 against r²SCAN": {"on_each_member's_sign": {"agree": 2, "disagree": 0}, "on_each_pair's_order": {"agree": 0, "disagree": 0, "too_close_to_tell": 1}, "mean_difference": 0.03, "mean_absolute_difference_as_percent_of_the_mean_size": 16.2, "mean_absolute_difference_in_changes_between_members_as_percent_of_their_mean_size": null}, "PBEsol against r²SCAN": {"on_each_member's_sign": {"agree": 2, "disagree": 0}, "on_each_pair's_order": {"agree": 0, "disagree": 0, "too_close_to_tell": 1}, "mean_difference": -0.005, "mean_absolute_difference_as_percent_of_the_mean_size": 13.5, "mean_absolute_difference_in_changes_between_members_as_percent_of_their_mean_size": null}}}]}